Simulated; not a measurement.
{"formula": "PmCrWO6", "space_group": "P-31c", "property": "refractive index and optical absorption", "method": {"name": "r²SCAN+U by independent particles, moved to HSE06's gap, without excitons, local fields, phonons or spin–orbit coupling", "program": "our DFT code", "known_error": "We have no test on magnets or with 4f electrons held in the core, and in our tests on 54 other crystals with direct gaps over 1.2 eV, it missed the refractive index measured below the gap by 3% on average."}, "notes": ["Spin–orbit coupling, which is left out, narrows the band gap by an estimated 0.15 eV, and may move the onsets by as much.", "The onsets share the error of HSE06's gap. In our tests on 44 magnetic insulators of 3d metals, HSE06 missed the measured gap, mostly an edge of absorption, by 0.7 eV on average, and was usually too wide.", "The remaining notes are on the crystal's structure and ground state.", "Pm is calculated as trivalent, with its 4f electrons held in the core, so their moment and levels are left out. Its PAW file is pslibrary's, regenerated with an added f projector that was set by agreement with VASP.", "In our tests on oxides, the gap in r²SCAN with a U missed measured ones by 0.5 eV on average, and was about as often too wide as too narrow.", "With spin–orbit coupling a gap in r²SCAN+U is usually too narrow, so it needn't be nearer the real one than the gap without.", "The ground state's values with spin–orbit coupling are our DFT code's without it, plus the changes that VASP finds in r²SCAN+U, since our DFT code can't add it with our PAW files that hold 4f electrons in the core.", "r²SCAN+U can choose the wrong magnetic order, or give one to a crystal that really has none."], "caution": "The crystal's structure or ground state is in some doubt; see the notes after the results.", "values": {"refractive_index_at_long_wavelengths": 2.12, "electronic_permittivity": 4.48, "refractive_index_at_589_nm": 2.18, "refractive_index_at_589_nm_by_polarisation": {"across c": 2.21, "along c": 2.12}, "birefringence_at_long_wavelengths": 0.075, "birefringence_at_589_nm": 0.083, "abbe_number": 24, "onset_of_direct_absorption_at_1_per_μm_eV": 3.92, "onset_above_band_gap_eV": 0.24, "onset_of_direct_absorption_at_10_per_μm_eV": 4.0, "direct_absorption_at_589_nm_per_μm": 0, "efficiency_of_an_ideal_solar_cell_0.5_μm_thick_by_direct_absorption_percent": 0.1}, "structure": {"cell": {"a": 5.136, "c": 10.053}, "sites": [["Pm", "2b", 0, 0, 0], ["Cr", "2c", "1/3", "2/3", 0.25], ["W", "2d", "2/3", "1/3", 0.25], ["O", "12i", 0.0093, 0.3726, 0.6433]], "relaxed_in": "r²SCAN+U (U = 1 eV on Cr and 3 eV on W)", "starting_structure": "a calculated one from the Alexandria database"}, "ground_state": {"method": "r²SCAN+U", "program": "our DFT code", "energy_above_hull_meV_per_atom": 18, "magnetic_order_without_4f_moments": "ferromagnetic", "kind_of_order_is_decided_in_this_method": false}, "notes_on_the_results": {"notes": ["Every transition is moved up by 1.14 eV, which makes the least direct gap 3.76 eV, as in HSE06. The band gap in HSE06 is 3.68 eV, and without phonons nothing is absorbed between the two.", "The transition across r²SCAN+U's least direct gap, at Γ, is forbidden or nearly so: its Kane energy 2|p|²/m is under 0.01 eV. The first transition at that point whose mean Kane energy is 1 eV or more lies 1.52 eV higher.", "The polarisations' onsets lie close together: their spread, from where one reaches 1 per μm to where all do, is 0.01 eV.", "Up to 11 eV, the mean ε₂, smoothed by 0.1 eV, has peaks of 2.0 at 4.3 eV and 6.4 at 6.2 eV.", "In a magnet one shift for all transitions is crude, and those within an ion's own shell, which colour many such crystals, are missing. If p, d or f levels of W form a band edge, spin–orbit coupling mixes them, which can brighten a weak or forbidden transition, though not one that parity forbids. The 4f electrons of Pm are held in the core, so every transition from or to them is missing, and the real crystal can absorb light below these onsets.", "The remaining notes are on the crystal's structure and ground state.", "The magnetic order is undecided, since the lowest states are too close to rank with confidence.", "The gap depends on the order: in r²SCAN+U and on the same k-points, another state, with opposed spins and no net moment, has a gap that is 0.10 eV wider.", "The ground state's band edges weren't searched for again with spin–orbit coupling, so its gap with that may be too wide."]}, "run_times": {"this_property": ["Our DFT code, HSE06 single point with band energies (18 atoms, 32 k-points, bands at 1 k-point, spin-polarised): 85 s on 16 vCPUs (Intel Xeon).", "Our DFT code, r²SCAN+U single point with independent-particle optics (18 atoms, 256 k-points, 160 bands, k·p interpolation between the k-points, spin-polarised): 46 s on 16 vCPUs (Intel Xeon).", "Our DFT code, r²SCAN+U single point with independent-particle optics (18 atoms, 256 k-points, 1 k-point for the optics, 58 empty bands, spin-polarised): 57 s on 16 vCPUs (Intel Xeon).", "Together these used 50 vCPU-minutes."]}}